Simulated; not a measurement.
{"formula": "C2H8N5O3P", "space_group": "P2_1/c", "property": "relaxed structure and formation energy", "method": {"name": "r²SCAN+rVV10", "program": "dft", "known_error": "On molecular and organic crystals with hydrogen in our tests, none with a Hubbard U, it put 14 formation energies 0.1 eV per atom below their measured enthalpies, and made volumes 5% too small, on average. Its competing phases and elements may have used any of our builds. Put on one zero, their energies agreed within 0.13 meV per atom in nine of ten, but about one magnetic run in fifty ended in another state."}, "notes": ["The hull is built from a list of measured and predicted phases of these elements, in the same method. Most of those were relaxed by a learned potential and then loosely by DFT, which in a few left the potential's cell as it was.", "The formation energy leaves out zero-point energy, which matters with so much hydrogen, and in our tests those of compounds rich in N–H bonds lay 0.06 to 0.19 eV per atom below their measured enthalpies.", "The cohesive energy is relative to free atoms, and not to free molecules.", "An organic compound can lie far above the hull and still keep, since its bonds change only over high barriers.", "The groups are judged by their atoms' distances, and leave out bonds to metals.", "A label such as C1 counts that element's sites, in the structure's order.", "The formation energy is relative to graphite, H₂ molecules, black P (measured enthalpies usually start from red P or else from white P, which lies higher), O₂ molecules and N₂ molecules.", "Our list of phases has no other structure of this formula, so none was compared.", "In a crystal of molecules, the gap in r²SCAN+rVV10 was typically 35 to 45% narrower than by G₀W₀ in our tests."], "values": {"formation_energy_eV_per_atom": -0.632, "energy_above_hull_meV_per_atom": 131, "cohesive_energy_eV_per_atom": 4.33, "band_gap_eV": 4.44, "gap_is_direct": true, "least_direct_gap_eV": 4.44, "density_g_per_cm3": 1.74, "volume_Å3_per_atom": 9.1, "magnetic_order": "none", "covalent_groups_of_non_metals_per_formula_unit": {"C2H6N5": 1, "H2PO3": 1}, "dimensions_of_bonding": 0, "is_polar": false, "nearest_neighbours_Å": {"H–N": 1.01, "H–O": 1.02, "C–N": 1.31, "H–P": 1.4, "P–O": 1.51}, "neighbours": {"C1 and C2": "3 N at 1.31 to 1.37 Å", "H1": "1 N at 1.03 Å, facing 1 N at 1.84 Å (N–H···N 176°)", "H2 and H3": "1 N at 1.03 to 1.04 Å, facing 1 O at 1.71 to 1.72 Å (N–H···O 164 to 172°)", "H4, H5 and H6": "1 N at 1.01 to 1.02 Å, facing 1 O at 1.85 to 1.97 Å (N–H···O 159 to 174°)", "H7": "1 P at 1.40 Å", "H8": "1 O at 1.02 Å, facing 1 O at 1.55 Å (O–H···O 177°)", "P": "1 H at 1.40 Å and 3 O (1 at 1.51, 1 at 1.52 and 1 at 1.58 Å)", "O1 and O3": "1 P at 1.51 to 1.52 Å", "O2": "1 H at 1.02 Å and 1 P at 1.58 Å", "N1": "1 H at 1.03 Å, 1 C at 1.33 Å and 1 N at 1.39 Å (C–N–N 111°)", "N2": "1 C at 1.31 Å and 1 N at 1.39 Å (C–N–N 104°)", "N3": "1 H at 1.04 Å and 2 C at 1.36 and 1.37 Å (C–N–C 107°)", "N4 and N5": "2 H at 1.01 to 1.03 Å (116 to 120° apart) and 1 C at 1.32 to 1.35 Å"}, "lowest_mixture_of_other_formulas": [{"formula": "(NH4)4P2O7", "space_group": "C2/c", "share_of_atoms": 0.509, "formation_energy_eV_per_atom": -1.087, "structure_is_from": "the Materials Project"}, {"formula": "NH4PO2N2H4", "space_group": "P2_1/c", "share_of_atoms": 0.246, "formation_energy_eV_per_atom": -0.828, "structure_is_from": "the Materials Project"}, {"formula": "N2", "space_group": "P4_2/mnm", "share_of_atoms": 0.14, "formation_energy_eV_per_atom": -0.047, "structure_is_from": "the Materials Project"}, {"formula": "C", "share_of_atoms": 0.105}], "energy_above_that_mixture_meV_per_atom": 131}, "measured": ["Measured at 120 K: a = 8.169 Å, b = 11.462 Å, c = 7.742 Å and β = 96.11° (Matulková et al., CrystEngComm, 2012; COD 7215000). The relaxed volume is 4.0% smaller. In the measured cell, the relaxed fractional coordinates put every atom but H within 0.09 Å of its measured place, and every H within 0.24 Å. A measured place of H is often rough, above all where it was found with X-rays, which hardly see H and put it too near the atom that it is bonded to.", "Measured: volume 9.48 Å³/atom (120 K, diffraction)."], "structure": {"cell": {"a": 8.012, "b": 11.395, "c": 7.605, "beta": 94.99}, "sites": [["C", "4e", 0.0294, 0.0961, 0.2882], ["C", "4e", 0.1653, 0.5079, 0.3842], ["H", "4e", 0.1081, 0.2645, 0.3389], ["H", "4e", 0.1309, 0.569, 0.8783], ["H", "4e", 0.1486, 0.6961, 0.3799], ["H", "4e", 0.22, 0.1529, 0.4596], ["H", "4e", 0.3595, 0.0817, 0.9995], ["H", "4e", 0.3606, 0.5668, 0.5465], ["H", "4e", 0.4518, 0.6089, 0.1886], ["H", "4e", 0.4621, 0.1537, 0.7095], ["P", "4e", 0.4328, 0.6837, 0.0417], ["O", "4e", 0.2545, 0.6817, 0.9603], ["O", "4e", 0.443, 0.1246, 0.5831], ["O", "4e", 0.4979, 0.6955, 0.5973], ["N", "4e", 0.0378, 0.5193, 0.8117], ["N", "4e", 0.0832, 0.0768, 0.7979], ["N", "4e", 0.1001, 0.6159, 0.3353], ["N", "4e", 0.1255, 0.1772, 0.3695], ["N", "4e", 0.293, 0.0063, 0.0097]], "relaxed_in": "r²SCAN+rVV10", "before_relaxation": {"source": "a measured one from the Crystallography Open Database", "space_group": "P2_1/c", "cell": {"a": 8.169, "b": 11.462, "c": 7.742, "beta": 96.11}, "sites": [["C", "4e", 0.0332, 0.0928, 0.2862], ["C", "4e", 0.163, 0.5052, 0.3798], ["H", "4e", 0.1136, 0.2456, 0.3406], ["H", "4e", 0.1143, 0.5602, 0.8607], ["H", "4e", 0.1324, 0.6795, 0.3712], ["H", "4e", 0.2101, 0.1529, 0.4403], ["H", "4e", 0.3431, 0.0705, 0.9939], ["H", "4e", 0.3491, 0.5573, 0.5343], ["H", "4e", 0.4447, 0.6145, 0.1682], ["H", "4e", 0.4733, 0.1558, 0.6873], ["P", "4e", 0.4273, 0.6862, 0.0389], ["O", "4e", 0.2529, 0.6854, 0.9548], ["O", "4e", 0.451, 0.1294, 0.5819], ["O", "4e", 0.4909, 0.6954, 0.5995], ["N", "4e", 0.0425, 0.5216, 0.8089], ["N", "4e", 0.0808, 0.0793, 0.7973], ["N", "4e", 0.0972, 0.6127, 0.3326], ["N", "4e", 0.1302, 0.1731, 0.3648], ["N", "4e", 0.2929, 0.0082, 0.0017]]}}, "notes_on_the_results": {"notes": ["DFT reaches this structure both by itself and after a learned potential has taken the relaxation's first steps. No distortion of lower symmetry was looked for, except any that an order of spins or orbitals brings, so the crystal may be unstable against one.", "Through its 3 N, each C shares a corner with 1 C (C–N–C 107°). Through its 3 O, P shares no corner.", "The strongest bonds, judged by their lengths, form separate C₂H₆N₅ and H₂PO₃ groups, and the shortest contact between those is H–O at 1.55 Å. That joins two of one kind of part, and not parts of different kinds. Between atoms other than H it is O–O at 2.57 Å.", "The relaxed crystal is itself among the listed phases, and the Materials Project or the COD lists a sample in its space group.", "No moments survive from a start with parallel spins.", "The band gap is direct, at Γ."]}, "run_times": {"relaxation_and_ground_state": ["The learned potential PET-MAD, first guess at the structure, which DFT may not use (76 atoms): 27 s on 4 vCPUs (Intel Xeon).", "r²SCAN+rVV10 single point, 2 runs (76 atoms, 12 k-points, spin-polarised): 22 to 24 s each on 16 vCPUs (Intel Xeon).", "r²SCAN+rVV10 relaxation, 5 runs (76 atoms): from 19 s (16 k-points, 2 steps) to 98 s (12 k-points, 16 steps) on 16 vCPUs (Intel Xeon), summing to 4.0 min.", "r²SCAN+rVV10 single point with band energies, 2 runs (76 atoms, 16 k-points): 16 s (bands at 5 k-points) and 37 s (bands at 63 k-points) on 16 vCPUs (Intel Xeon).", "Together these used 92 vCPU-minutes."]}}